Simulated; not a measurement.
{"formula": "Sr7CaTi8O24", "space_group": "Pm-3m", "property": "lattice thermal conductivity", "of": {"temperature_K": 300}, "method": {"name": "harmonic phonons by finite displacements in r²SCAN", "program": "Our DFT code for the forces and phonopy 4.13 for the interpolation, with our own scripts for the force constants and sums", "known_error": "In our tests of r²SCAN, 11 of 136 crystals with a measured structure had an imaginary mode, and in 7 crystals whose lowest mode was at 20i to 73i cm⁻¹, VASP's lay within 9 cm⁻¹ of it."}, "notes": ["The remaining notes are on the crystal's structure and ground state.", "The gap in r²SCAN is typically 20 to 30% too narrow, by our tests."], "caution": "Some of these results are doubtful; see the notes after them.", "structure": {"cell": {"a": 7.8}, "sites": [["Sr", "1a", 0, 0, 0], ["Sr", "3c", 0, 0.5, 0.5], ["Sr", "3d", 0.5, 0, 0], ["Ca", "1b", 0.5, 0.5, 0.5], ["Ti", "8g", 0.2508, 0.2508, 0.2508], ["O", "12i", 0, 0.2508, 0.2508], ["O", "12j", 0.5, 0.2519, 0.2519]], "relaxed_in": "r²SCAN", "starting_structure": "a calculated one from the Materials Project"}, "values": {"conductivity_W_per_m_K": null}, "ground_state": {"method": "r²SCAN", "program": "our DFT code", "energy_above_hull_meV_per_atom": 9, "magnetic_order": "none"}, "notes_on_the_results": {"notes": ["No conductivity was calculated, since the Boltzmann equation needs every phonon to be real.", "There are imaginary modes at 3 of the 4 wavevectors that were calculated. The lowest calculated mode is 94i cm⁻¹ at Γ. It has 100% of its kinetic energy on O. O moves furthest. So the crystal would distort at 0 K, unless zero-point motion prevents it. Heat can make such a structure stable, which harmonic phonons can't show."]}, "run_times": {"this_property": ["Our DFT code, r²SCAN single point (40 atoms, 4×4×4 k-mesh): 31 s on 4 vCPUs (AMD EPYC).", "Our DFT code, r²SCAN single point, 34 runs: from 31 s (40 atoms, 4×4×4 k-mesh) to 2.2 min (80 atoms, 32 k-points) on 16 vCPUs, summing to 47 min.", "Our DFT code, r²SCAN DFPT permittivity and Born charges with their ground state (40 atoms, 32 k-points, further k-points of its own for the field's response): 44 s on 16 vCPUs (AMD EPYC).", "phonopy, phonon spectrum and thermal properties from given force constants (40 atoms): 4 s on 4 vCPUs (AMD EPYC).", "phonopy, phonon density of states from given force constants (40 atoms): 2 s on 4 vCPUs (AMD EPYC).", "Together these used 13 vCPU-hours."]}}